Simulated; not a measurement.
{"formula": "Ag3HBr4", "space_group": "P2_1", "property": "effective masses", "method": {"name": "r²SCAN+rVV10 without spin–orbit coupling or phonons, as the bare bands' conductivity masses, averaged over each edge's carriers at 300 K", "program": "The DFT code and BoltzTraP2 26.3.1", "known_error": "In our tests against HSE06 with spin–orbit coupling, r²SCAN's mean masses were 8% off for the electrons of 12 semiconductors and 13% off for the holes of nine, which were mostly too light."}, "notes": ["A carrier's mass is the harmonic mean over directions.", "The distance to the next band is the least at one k-point, among the states within 0.1 eV of the edge.", "Coordinates of k are in the reciprocal axes of the conventional cell.", "The remaining notes are on the crystal's structure and ground state.", "r²SCAN+rVV10 puts Cu's and Ag's filled d levels too high, so such a compound's gap is typically 1 to 2 eV too narrow, and can close."], "caution": "The crystal's structure or ground state is in some doubt; see the notes after the results.", "structure": {"cell": {"a": 7.026, "b": 7.239, "c": 7.633, "beta": 93.42}, "sites": [["Ag", "2a", 0.1967, 0.0396, 0.4633], ["Ag", "2a", 0.2083, 0.5584, 0.446], ["Ag", "2a", 0.1604, 0.5, 1.0577], ["H", "2a", 0.4359, 0.259, 0.865], ["Br", "2a", 0.0639, 0.8161, 0.1882], ["Br", "2a", 0.0722, 0.7915, 0.6996], ["Br", "2a", 0.4382, 0.2406, 1.0596], ["Br", "2a", 0.4442, 0.2939, 0.5871]], "relaxed_in": "r²SCAN+rVV10", "starting_structure": "a calculated one from the Alexandria database"}, "values": {"electron_mass_mₑ": 0.3, "electron_masses_by_direction_mₑ": {"at 6° from a": 0.31, "across that direction": 0.29}, "electron_density_of_states_mass_mₑ": 0.29, "effective_density_of_conduction_states_at_300_K_per_cm3": 3.9e+18, "conduction_bottom_at": "Γ", "distance_to_the_next_conduction_band_eV": 1.87, "hole_mass_mₑ": 1.3, "hole_masses_by_direction_mₑ": {"at 6° from [101]": 0.89, "along b": 1.1, "at 11° from [10−1]": 4.1}, "hole_density_of_states_mass_mₑ": 1.4, "effective_density_of_valence_states_at_300_K_per_cm3": 4.4e+19, "valence_top_at": "zone-boundary point k = (0.5, 0, 0)", "distance_to_the_next_valence_band_eV": 0.24}, "ground_state": {"method": "r²SCAN+rVV10", "program": "dft", "energy_above_hull_meV_per_atom": 58, "magnetic_order": "none"}, "notes_on_the_results": {"notes": ["The remaining notes are on the crystal's structure and ground state.", "The crystal's relaxation moved far from the starting structure."]}, "run_times": {"this_property": ["r²SCAN+rVV10 single point with band energies, 6 runs (16 atoms, 36 k-points): from 23 s (bands at 46 k-points) to 83 s (bands at 320 k-points) on 16 vCPUs (Intel Xeon), summing to 5.1 min.", "BoltzTraP2, band interpolation and Boltzmann transport (16 atoms, 4 bands, 626 irreducible k-points): 16 s on 4 vCPUs (Intel Xeon).", "Together these used 83 vCPU-minutes."]}}